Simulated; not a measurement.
{"formula": "V2W6Mo", "space_group": "P-3m1", "property": "plasma frequency and Fermi velocity", "method": {"name": "r²SCAN", "program": "The DFT code and BoltzTraP2 26.3.1", "known_error": "In our tests on 28 metals, its plasma frequencies missed the measured ones by 13% in the median and were mostly too high, most of all in the magnets Fe and FeSn, at 1.7 and 2.6 times the measured."}, "notes": ["BoltzTraP2 interpolated the bands from 1255 irreducible k-points. The sums over the Fermi surface are at 300 K, without spin–orbit coupling. The plasma frequency is Drude's, unscreened. All electrons are taken to have one mean free path λ, which isn't calculated. Correlations that make electrons heavier are left out."], "structure": {"cell": {"a": 4.434, "c": 8.092}, "sites": [["V", "2d", "1/3", "2/3", 0.4455], ["W", "2c", 0, 0, 0.3371], ["W", "2d", "1/3", "2/3", 0.113], ["W", "2d", "1/3", "2/3", 0.7727], ["Mo", "1a", 0, 0, 0]], "relaxed_in": "r²SCAN", "starting_structure": "a calculated one from the Alexandria database"}, "values": {"plasma_frequency_eV": 6.21, "rms_fermi_velocity_1e5_m_per_s": 7.53, "resistivity_times_mean_free_path_1e-16_ohm_m2": 10.4, "lowest_plasma_frequency_eV": 6.16, "highest_plasma_frequency_eV": 6.24, "resistivity_times_mean_free_path_along_best_axis_1e-16_ohm_m2": 10.4, "resistivity_times_mean_free_path_along_worst_axis_1e-16_ohm_m2": 10.5}, "ground_state": {"method": "r²SCAN", "program": "dft", "energy_above_hull_meV_per_atom": 22, "magnetic_order": "none"}, "notes_on_the_results": {"notes": ["The plasma frequency is 6.24 eV in the ab plane and 6.16 along c, with a root mean square of 6.21. On their own k-mesh, these sums have 0.40 states per eV and atom at the Fermi level.", "The resistivity times λ is 10.4 × 10⁻¹⁶ Ω m² in the ab plane and 10.5 along c, with a harmonic mean of 10.4."]}, "run_times": {"this_property": ["r²SCAN single point with band energies (9 atoms, 375 k-points, bands at 76 k-points): 17 s on 4 vCPUs (AMD EPYC).", "r²SCAN single point with band energies, 6 runs (9 atoms, 375 k-points): from 8 s (bands at 192 k-points) to 23 s (bands at 1,255 k-points) on 16 vCPUs (AMD EPYC), summing to 85 s.", "BoltzTraP2, band interpolation and Boltzmann transport, 4 runs (9 atoms): from 11 s (5 bands, 76 irreducible k-points) to 27 s (6 bands, 1,255 irreducible k-points) on 4 vCPUs (AMD EPYC), summing to 73 s.", "Together these used 29 vCPU-minutes."]}}